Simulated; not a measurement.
{"formula": "Rb2TcH9", "space_group": "P-62m", "property": "relaxed structure and formation energy", "method": {"name": "r²SCAN", "program": "dft", "known_error": "On compounds other than oxides and halides in our tests, it missed measured formation enthalpies by 0.06 eV per atom and volumes by 1.6% on average. Its competing phases and elements may have used any of our builds. Put on one zero, their energies agreed within 0.13 meV per atom in nine of ten, but about one magnetic run in fifty ended in another state."}, "notes": ["A learned potential took the relaxation's first steps, and DFT finished it. No distortion of lower symmetry was looked for, except any that an order of spins or orbitals brings, so the crystal may be unstable against one.", "The hull is built from a list of measured and predicted phases of these elements, in the same method. Most of those were relaxed by a learned potential and then loosely by DFT, which in a few left the potential's cell as it was.", "In our tests the cohesive energies of 22 transition metals missed by 0.4 eV per atom on average, and a compound carries its elements' errors in proportion.", "The density takes Tc's mass number as 98.", "The formation energy leaves out zero-point energy, which matters with so much hydrogen.", "A label such as Rb1 counts that element's sites, in the structure's order.", "The formation energy is relative to bcc Rb, hcp Tc and H₂ molecules.", "Our list of phases has no other structure of this formula, so none was compared.", "Technetium has no stable isotope, so this crystal is radioactive.", "The gap in r²SCAN is typically 20 to 30% too narrow, by our tests."], "structure": {"cell": {"a": 9.925, "c": 5.768}, "sites": [["Rb", "3f", 0.4097, 0, 0], ["Rb", "3g", 0.7382, 0, 0.5], ["Tc", "1a", 0, 0, 0], ["Tc", "2d", "1/3", "2/3", 0.5], ["H", "3f", 0.8333, 0, 0], ["H", "6i", 0.1208, 0, 0.2034], ["H", "6k", 0.1513, 0.5215, 0.5], ["H", "12l", 0.2307, 0.6932, 0.2907]], "relaxed_in": "r²SCAN", "before_relaxation": {"source": "a guess, made by putting other elements into another crystal's structure, and relaxing or resizing it with learned potentials", "space_group": "P-62m", "cell": {"a": 9.88, "c": 5.712}, "sites": [["Rb", "3f", 0.4074, 0, 0], ["Rb", "3g", 0.7413, 0, 0.5], ["Tc", "1a", 0, 0, 0], ["Tc", "2d", "1/3", "2/3", 0.5], ["H", "3f", 0.8326, 0, 0], ["H", "6i", 0.1225, 0, 0.203], ["H", "6k", 0.152, 0.5182, 0.5], ["H", "12l", 0.2279, 0.6905, 0.2887]]}}, "values": {"formation_energy_eV_per_atom": -0.276, "energy_above_hull_meV_per_atom": 0, "cohesive_energy_eV_per_atom": 2.67, "band_gap_eV": 5.31, "gap_is_direct": false, "least_direct_gap_eV": 5.41, "density_g_per_cm3": 2.81, "volume_Å3_per_atom": 13.67, "magnetic_order": "none", "dimensions_of_bonding": 3, "is_polar": false, "nearest_neighbours_Å": {"Tc–H": 1.65, "Rb–H": 2.81}, "neighbours": {"Rb1": "14 H at 3.09 to 3.18 Å", "Rb2": "14 H at 2.81 to 3.27 Å", "Tc1 and Tc2": "9 H at 1.65 to 1.68 Å [TcH₉ tricapped trigonal prism]", "H1": "1 Tc at 1.65 Å and 2 Rb at 3.03 Å", "H2 and H4": "1 Tc at 1.68 Å and 3 Rb at 2.81 to 3.14 Å", "H3": "1 Tc at 1.65 Å and 4 Rb (3 at 3.18 and 1 at 3.27 Å)"}, "shortest_distances_of_other_pairs_Å": {"Rb–Tc": 3.71}, "lowest_mixture_of_other_formulas": [{"formula": "Rb3TcH8", "space_group": "I-42m", "share_of_atoms": 0.667, "formation_energy_eV_per_atom": -0.293, "structure_is_from": "Alexandria"}, {"formula": "H2", "share_of_atoms": 0.285}, {"formula": "Tc4H3", "space_group": "P2/m", "share_of_atoms": 0.049, "formation_energy_eV_per_atom": -0.088, "structure_is_from": "our own calculations"}], "energy_above_that_mixture_meV_per_atom": -76}, "notes_on_the_results": {"notes": ["The relaxed crystal is itself among the listed phases, one built by analogy with a form of K₂TcH₉.", "No moments survive from a start with parallel spins.", "The band gap is indirect, from H to Γ. The least direct gap lies at a point near k = (0.29, 0.28, 0). Here k is in the reciprocal axes of the conventional cell."]}, "run_times": {"relaxation_and_ground_state": ["The learned potential PET-MAD, first guess at the structure, which DFT may not use (36 atoms): 13 s on 4 vCPUs (Intel Xeon).", "r²SCAN single point (36 atoms, 36 k-points, spin-polarised): 53 s on 4 vCPUs (Intel Xeon).", "r²SCAN single point (36 atoms, 112 k-points): 5 s on 16 vCPUs (AMD EPYC).", "r²SCAN relaxation (36 atoms, 36 k-points, 5 steps): 9 s on 16 vCPUs (AMD EPYC).", "r²SCAN single point with band energies, 3 runs (36 atoms, 36 k-points): from 10 s (bands at 46 k-points) to 23 s (bands at 45 k-points) on 16 vCPUs, summing to 49 s.", "Together these used 21 vCPU-minutes."]}}